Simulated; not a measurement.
{"formula": "Rh4IrPd", "space_group": "P4/mmm", "property": "optical response and colour of a metal", "method": {"name": "r²SCAN", "program": "dft", "known_error": "In our tests on 21 metals, its reflectance near 633 nm missed the measured one by 4 percentage points in the median, but by 19 to 28 in copper, TiN and AuAl₂, and in an earlier test by 38 in VN."}, "notes": ["The spectrum is that of independent particles, without local fields or spin–orbit coupling. The free electrons' damping isn't calculated, but taken as 0.1 eV. The transitions between bands are smeared by 0.1 eV, and their lifetimes, which would smooth peaks and dips, are left out.", "A reflectance is a flat surface's at normal incidence, and the colour is that of its mirror reflection in daylight. They and ε are means over polarisations. The film is free-standing and has that mean ε, and the sunlight is AM1.5G. The sphere is far smaller than the wavelength, and a value for a range is a mean over photon energy.", "The lowest plasmon is taken as the first energy at which ε₁ rises through zero with an ε₂ under 2, or under 5 if that zero is sharp. The strongest peak of energy loss can lie far higher. Over 8 eV ε₁ often grazes zero, so the plasmon can be many eV wide, and another zero could have counted. Its energy hasn't been tested against measurement."], "values": {"unscreened_plasma_energy_of_free_electrons_eV": 7.79, "least_unscreened_plasma_energy_over_polarisations_eV": 7.18, "polarisation_of_plasmon_and_onset": "across c", "lowest_plasmon_eV": 8.8, "interband_onset_eV": null, "reflectance_percent": {"450 nm": 78, "550 nm": 80, "633 nm": 82, "650 nm": 82}, "permittivity_at_633_nm": {"ε1": -34, "ε2": 30}, "interband_ε2": {"0.5 eV": 206, "0.75 eV": 92, "1 eV": 62, "1.25 eV": 51, "1.5 eV": 41, "2 eV": 28, "3 eV": 14, "5 eV": 4.0}, "plasmonic_quality_−ε1/ε2_at_633_nm": 1.2, "colour_CIELAB": {"L*": 92, "a*": 0, "b*": 2, "C*": 2}, "sunlight_absorbed_by_an_opaque_piece_percent": 17, "daylight_through_a_10_nm_film_percent": 11, "width_of_hyperbolic_range_eV": 0.0, "absorption_of_a_small_sphere_in_water_um2_per_um3": {"400 to 700 nm": 6.8, "700 to 1350 nm": 1.4}, "mean_interband_ε2_from_800_to_2500_nm": 77}, "structure": {"cell": {"a": 2.702, "c": 11.499}, "sites": [["Rh", "2g", 0, 0, 0.3284], ["Rh", "2h", 0.5, 0.5, 0.1653], ["Ir", "1a", 0, 0, 0], ["Pd", "1d", 0.5, 0.5, 0.5]], "relaxed_in": "r²SCAN", "starting_structure": "a calculated one from the Alexandria database"}, "ground_state": {"method": "r²SCAN", "program": "dft", "energy_above_hull_meV_per_atom": 46, "magnetic_order": "none"}, "notes_on_the_results": {"notes": ["The free electrons' plasma energy is 7.79 eV (8.1 across c and 7.2 along c). The plasmon is given for light polarised across c, where the crystal conducts best. With the transitions between bands, the lowest plasmon lies at 8.80 eV, where that polarisation's ε₁ rises through zero and ε₂, with the free electrons' part, is 1.6.", "For light polarised across c, the ε₂ of the transitions between bands is already over 1 at 0.3 eV, the lowest energy that is looked at, so no onset is given. A clear window, in which it stays under 1 just above the plasmon, is looked for only where the plasmon lies under 5 eV.", "The absorption of a small sphere of it in water has no strong, clear peak between 0.5 and 5 eV, but rises to 93 μm² per μm³ by 5 eV. The sphere's plasmon needs ε₁ near −3.5 and a small ε₂."]}, "run_times": {"this_property": ["r²SCAN single point with independent-particle optics (6 atoms, 726 k-points, 363-point k-mesh for the optics, 112 bands, k·p interpolation between the k-points): 88 s on 4 vCPUs (Intel Xeon)."]}}